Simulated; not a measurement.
{"material": "amorphous Ge₂Sc₂O₇ on 4H-SiC", "family": "amorphous insulators on GaN and silicon carbide", "design": {"channel": "4H-SiC", "host": "Ge", "guest": "Sc", "share": 0.5, "nitrogen": 0}, "what": "band alignment of amorphous Ge₂Sc₂O₇ on 4H-SiC(0001)", "method": "The line-up is the mean of 10 stacks in r²SCAN, and the insulator's edges are the median of 6 vibrating cells in dielectric-dependent PBE0. All were quenched with the learned potential PET-MAD. The channel's edges are HSE06's, with spin–orbit coupling. The code is our DFT code, but for the channel's lattice and spin–orbit shift and the permittivity, which are VASP's. The interfaces are abrupt, with no interlayer. A stack has a gap if r²SCAN gives it over 0.3 eV at its one k-point. The others are averaged in, and the barriers are unsound if they are the majority. The optical permittivity is from r²SCAN in VASP.", "check_against_measurements": {"summary": "Barriers for holes were compared with 18 photoemission values from three groups, mostly of simple oxides on GaN. A change of insulator within one group's values was 0.63 eV off, against 1.03 eV for predicting no change, but among the metal oxides alone it was hardly better than predicting no change. Barriers for electrons failed the same check (1.6 eV off, no better than no change), and oxynitrides, the interface's own dipole and the other properties are unchecked.", "properties": {"barrier for holes": {"bar": "missed, with an error in a change of 0.63 eV, where 0.5 was allowed and predicting no change gives 1.03", "least_change_taken_as_resolved": "0.65 eV"}}, "failed": {"barrier for electrons": "an error in a change of 1.63 eV, against a bar of 0.50 and 1.60 for predicting no change"}}, "known_limit": "Against 12 measured cases on GaN and SiC, ten of this method's conduction edges were within about 0.8 eV, as often high as low. MgO's was about 3 eV too low, and that of an oxide of Al and Ti 1.5 eV too high. So a change in the barrier for electrons between insulators was no better than predicting none.", "caveats": ["By our own rule, a cell is partly crystallised if its cations' strongest Bragg peak is over half a perfect crystal's. Glassy ones have 0.15 to 0.4 of it, and some lie between.", "The hybrid's gaps of these glasses can miss those of real films by about 2 eV either way. Silica's is 9.9 eV against a measured 8.9 (Afanas'ev and Stesmans, 2000), and MgO's barriers on GaN are 2.3 eV for holes and 0.1 for electrons, against a measured 1.2 and 2.8 (Supardan and colleagues, 2019)."], "percent_of_stacks_with_a_gap": 80.0, "channel_gap_ev": 3.137, "values": {"electron_barrier_ev": 0.291, "hole_barrier_ev": 2.563, "insulator_gap_ev": 5.991, "density_g_cm3": 3.798, "optical_permittivity": 3.318}, "standard_errors_of_sampling": {"electron_barrier_ev": 0.143, "hole_barrier_ev": 0.137, "insulator_gap_ev": 0.133, "density_g_cm3": 0.033, "optical_permittivity": 0.04}, "partly_crystallised_but_counted_with_the_rest": {"stacks": "0 of 10", "cells_of_the_glass": "0 of 6"}, "definitions": "The barrier for holes is the channel's valence edge less the insulator's, and that for electrons is the insulator's conduction edge less the channel's. By our own rule, the glass's valence edge passes over one filled level for every 20 anions, which in oxides usually puts it 0.2 to 0.7 eV under the highest, and with nitrogen can put it further. Its conduction edge passes over up to as many empty levels that are spread over fewer than ten atoms.", "run_times": ["r²SCAN and HSE06 on the channel's crystal in our DFT code (8 atoms): 8 s on 16 vCPUs (Intel Xeon).", "melt, quench and vibrations of the glass with PET-MAD, 6 runs (110 atoms): 2,510 to 2,590 s each on 4 vCPUs (AMD EPYC).", "r²SCAN relaxation of the glass in our DFT code, 6 runs (110 atoms): 174 to 908 s each on 16 vCPUs (AMD EPYC, Intel Xeon).", "levels of the glass in our DFT code, once with HSE06 and twice with dielectric-dependent PBE0, 6 runs (110 atoms): 329 to 1,428 s each on 16 vCPUs (AMD EPYC).", "melt and quench of the insulator on the channel with PET-MAD, 10 runs (279 atoms): 670 to 2,472 s each on 16 vCPUs (AMD EPYC, Intel Xeon).", "r²SCAN relaxation of the stack in our DFT code, 10 runs (375 atoms): 186 to 394 s each on 16 vCPUs (AMD EPYC, Intel Xeon)."]}